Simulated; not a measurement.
{"formula": "HfTaCo2", "space_group": "Cmcm", "property": "magnetic ground state among collinear orders", "method": {"name": "r²SCAN", "program": "dft", "known_error": "On metals of V to Ni other than oxides and halides in our tests, it told rightly whether a magnet has a net moment or is an antiferromagnet in 82 of 96, made strong magnets' net moments 14% too large on average, and gave moments to 13 of 22 that have no magnetic order. Its competing phases and elements may have used any of our builds. Put on one zero, their energies agreed within 0.13 meV per atom in nine of ten, but about one magnetic run in fifty ended in another state."}, "notes": ["The moments are spins alone, and a site's is that within a sphere whose radius is about 0.4 of its atom's shortest bond.", "The values with spin–orbit coupling rest on a further run, with no atom moved and the spins started along c. All the others leave it out.", "The polarisation is averaged over about 0.1 eV.", "Moments that are too large can reverse the polarisation's sign, as they do in iron.", "r²SCAN puts the magnetic metals Cr, Fe and Co too low in energy beside many of their compounds, so one that has been made can seem unstable, most of all where that element is among its competing phases.", "In our tests r²SCAN made most magnetic metals' net moments too large, a few by over half. A weak moment can be several times too large, and even a large one may not be real."], "caution": "Some of these results are doubtful; see the notes after them.", "structure": {"cell": {"a": 6.244, "b": 8.828, "c": 4.394}, "sites": [["Hf", "4c", 0, 0.1281, 0.25], ["Ta", "4c", 0, 0.6193, 0.25], ["Co", "8g", 0.2473, 0.374, 0.25]], "relaxed_in": "r²SCAN", "starting_structure": "a calculated one from the Alexandria database"}, "values": {"magnetic_order": "ferromagnetic", "kind_of_order_is_decided_in_this_method": true, "net_moment_μB_per_formula_unit": 2.9, "magnetisation_T": 0.56, "site_moments_μB": {"Hf": -0.1, "Ta": 0.18, "Co": 1.55}, "spin_polarisation_at_fermi_level_percent": 72, "with_spin_orbit": {"sizes_of_spin_moments_μB": {"Ta": 0.17, "Co": 1.54}, "net_spin_moment_μB_per_formula_unit": 2.86}, "without_it_on_the_same_k_points": {"sizes_of_spin_moments_μB": {"Ta": 0.16, "Co": 1.54}, "net_spin_moment_μB_per_formula_unit": 2.84}, "list_of_orders": [{"order": "parallel spins", "energy_meV_per_magnetic_atom": 0}, {"order": "spins opposed in all of the Co–Co pairs at 3.05 Å, half at 3.08 Å and half at 3.11 Å", "energy_meV_per_magnetic_atom": 39}, {"order": "spins opposed in none of the Co–Co pairs at 3.05 Å, none at 3.08 Å and all at 3.11 Å", "energy_meV_per_magnetic_atom": 40}, {"order": "spins opposed in all of the Co–Co pairs at 3.05 Å, none at 3.08 Å and none at 3.11 Å", "energy_meV_per_magnetic_atom": 43}, {"order": "spins opposed in all of the Co–Co pairs at 3.05 Å, none at 3.08 Å and all at 3.11 Å", "energy_meV_per_magnetic_atom": 70}]}, "ground_state": {"method": "r²SCAN", "program": "dft", "energy_above_hull_meV_per_atom": 30}, "notes_on_the_results": {"notes": ["By their coarse meshes of k-points, the list's energies can be several meV off.", "The crystal's relaxation moved far from the starting structure.", "The crystal's relaxation began in space group P2_1/m with 8 atoms in the primitive cell, and ended within 0.03 Å of the higher symmetry of space group Cmcm.", "This is the lowest state found from 27 collinear starts. The list's distances and energies, per Co, are from rougher runs with fewer k-points, on one structure close to the final one. An order that turns over less often, as with two layers up and two down, or unevenly, as with one spin in four, lies closer to parallel spins, at +36 meV per Co with the full k-points, but isn't counted as the best other state. At least one more order whose period is longer than the shortest in its direction lies closer too, and isn't counted either. The list leaves out further states, from +43 up."]}}